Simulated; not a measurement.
{"formula": "CoNiAl2", "space_group": "P4/mmm", "property": "surface energy and work function", "of": {"face": "(0 0 1)", "termination": "half a plane of Ni, with Al at 1.44 Å beneath it as cut"}, "method": {"name": "r²SCAN on a slab", "program": "dft", "known_error": "In our r²SCAN tests on four faces of Fe and Ni, work functions were 0.25 to 1.0 eV too low, and Fe's mean surface energy matched measurement; other magnets' are untested."}, "notes": ["The slab was started in the crystal's magnetic order, and no other was tried at the face.", "The surface stress is rough: in our test on one face of a metal, it went from 0.8 to 1.9 N/m with the mesh and the thickness.", "The moments are sizes, for each element's outermost atoms, however deep those lie. Each is within a sphere whose radius is about 0.4 of its atom's shortest bond, so a change in that bond at the face changes the value by that alone.", "The cut leaves half of one plane on each side, and a face that ends in a whole plane can have very different values.", "The cut breaks 48.6 Ni–Al (2.49 Å), 12.2 Al–Al (2.88 Å), 12.2 Co–Ni (2.82 Å) and 12.2 Ni–Ni (2.87 Å) bonds per nm², for the two new faces together.", "The slab is bare and stoichiometric. A learned potential (PET-OMat) chose its cut and starting positions, from which r²SCAN relaxed it. A reconstruction may have been missed, and no other thickness was tried.", "The remaining notes are on the crystal's structure and ground state.", "r²SCAN can give a metal moments that are too large, or that the real one lacks, and can choose the wrong order."], "values": {"surface_energy_J_per_m2": 2.61, "work_function_eV": 4.25, "tensile_surface_stress_averaged_over_directions_N_per_m": 1.8, "outer_atoms_move_out_from_slab_middle_A": {"Ni": -0.15}, "moment_within_spheres_of_topmost_atoms_μB": {"Co": 0.79}, "their_moment_within_spheres_in_the_crystal_μB": {"Co": 0.77}}, "structure": {"cell": {"a": 2.869, "c": 5.641}, "sites": [["Co", "1a", 0, 0, 0], ["Ni", "1b", 0, 0, 0.5], ["Al", "2h", 0.5, 0.5, 0.2446]], "relaxed_in": "r²SCAN", "starting_structure": "a calculated one from the Materials Project", "slab": {"atoms": 24, "thickness_A": 16.9, "surface_cell": {"a": 2.87, "b": 5.74, "gamma": 90.0}}}, "ground_state": {"method": "r²SCAN", "program": "dft", "energy_above_hull_meV_per_atom": 0, "magnetic_order": "ferromagnetic"}, "notes_on_the_results": {"notes": ["Another cut of this face gives 2.52 J/m², as the mean of its two sides."]}, "run_times": {"this_property": ["The learned potential PET-OMat, first guess at the structure, which DFT may not use (4 atoms): 13 s on 4 vCPUs (Intel Xeon).", "The learned potential PET-OMat, screening and relaxations of candidate slabs, 3 runs (at most 96 atoms): from 23 s (1 face) to 2.1 min (14 faces) on 16 vCPUs (AMD EPYC), summing to 2.9 min.", "r²SCAN relaxation in a fixed cell, 5 runs (spin-polarised, cell with vacuum): from 20 s (12 atoms, 169 k-points, 5 steps) to 44 s (24 atoms, 65 k-points, 5 steps) on 16 vCPUs (AMD EPYC), summing to 2.6 min.", "r²SCAN single point, 6 runs (spin-polarised): from 18 s (12 atoms, 361 k-points, cell with vacuum) to 46 s (24 atoms, 190 k-points, cell with vacuum) on 16 vCPUs (AMD EPYC), summing to 3.4 min.", "r²SCAN single point, 3 runs (4 atoms, spin-polarised): from 20 s (4,332 k-points) to 50 s (4,389 k-points) on 4 vCPUs (AMD EPYC), summing to 1.7 min.", "Together these used 2.5 vCPU-hours.", "These runs were for 5 cuts of its faces together."]}}